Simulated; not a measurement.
{"formula": "MnGaF5", "space_group": "C2/c", "property": "magnetic ground state among collinear orders", "method": {"name": "r²SCAN+U (U = 1.7 eV on Mn)", "program": "dft", "known_error": "On oxides and halides with a U in our tests, it told rightly whether a magnet has a net moment or is an antiferromagnet in 158 of 184, missed measured ordered moments by 0.3 μB on average, and gave an order to 10 of 11 that really have none."}, "notes": ["The moments are spins alone, and a site's is that within a sphere whose radius is about 0.4 of its atom's shortest bond.", "In our tests on five chlorides and bromides, the gap in r²SCAN with a U was up to 1.5 eV too narrow. We have tested no fluoride, whose gap may be several eV too narrow."], "caution": "Some of these results are doubtful; see the notes after them.", "values": {"magnetic_order": "antiferromagnetic", "kind_of_order_is_decided_in_this_method": true, "net_moment_μB_per_formula_unit": 0.0, "site_moments_μB": {"Mn": [4.2, -4.2]}, "list_of_orders": [{"order": "the ground state's order (spins opposed in all of the Mn–Mn pairs at 3.73 Å and all at 5.04 Å)", "energy_meV_per_magnetic_atom": -3.1}, {"order": "spins opposed in all of the Mn–Mn pairs at 3.73 Å and none at 5.04 Å", "energy_meV_per_magnetic_atom": -3.1}, {"order": "spins opposed in all of the Mn–Mn pairs at 3.73 Å and half at 5.04 Å", "energy_meV_per_magnetic_atom": -2.9}, {"order": "spins opposed in half of the Mn–Mn pairs at 3.73 Å and none at 5.04 Å", "energy_meV_per_magnetic_atom": -2.2}, {"order": "parallel spins", "energy_meV_per_magnetic_atom": 0}]}, "structure": {"cell": {"a": 8.593, "b": 6.228, "c": 7.411, "beta": 115.74}, "sites": [["Mn", "4e", 0, 0.4629, 0.25], ["Ga", "4a", 0, 0, 0], ["F", "4e", 0, 0.0862, 0.25], ["F", "8f", 0.0209, 0.2972, 0.9687], ["F", "8f", 0.2375, 0.0336, 0.6266]], "relaxed_in": "r²SCAN+U (U = 1.7 eV on Mn)", "starting_structure": "a calculated one from the Alexandria database"}, "ground_state": {"method": "r²SCAN+U", "program": "dft", "energy_above_hull_meV_per_atom": 10}, "notes_on_the_results": {"notes": ["By their coarse meshes of k-points, the list's energies can be several meV off.", "Only estimates put some other structures of this formula higher, so one may still be lower. They rest on stored DFT results in the DFT code's r²SCAN+U+rVV10, shifted by a fit to the scale of the DFT code's r²SCAN+U. Only the shift depends on structures that a learned potential relaxed.", "Spins are opposed in all of the Mn–Mn pairs at 3.73 Å and in all at 5.04 Å. The spins form alternating (001) layers, 3.3 Å apart.", "This is the lowest state found from ten collinear starts. The list's distances and energies, per Mn, are from rougher runs with fewer k-points, on the structure relaxed from parallel spins. With the full k-points, and relaxed only where that promised a gain, this state lies 3.1 meV per Mn below parallel spins. The list leaves out further states, from −2.2 up."]}}